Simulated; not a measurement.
{"formula": "H4B2O4", "space_group": "P2_1/c", "property": "relaxed structure and ground state", "method": {"name": "HSEsol", "program": "dft", "in_general": "The crystal is relaxed with density functional theory in a plane-wave PAW code, using HSEsol, a hybrid of PBEsol with a quarter of exact exchange at short range, with spin. DFT starts from a learned potential's guess (PET-MAD or PET-OMat) where that lies near the starting structure, and from the starting structure too where the guess goes far. A few collinear magnetic orders are tried wherever a moment survives, and the relaxation keeps the starting symmetry unless such an order lowers it. All this is at 0 K, for perfectly ordered crystals, without zero-point energy, spin–orbit coupling, a Hubbard U or long-range dispersion forces. Here r²SCAN relaxes each crystal first and searches its magnetic orders. HSEsol then relaxes it again on a coarser k-mesh, and its energy is corrected to the usual mesh by the change that r²SCAN shows between the two. In HSE06, where we tested it, that leaves an error of about 2 meV per atom in an insulator, and up to 20 in a metal. Where both functionals give a crystal no moments and a gap of over 0.15 eV, and r²SCAN shows that the coarser mesh displaces its structure, that is corrected in the same way.", "caveats": ["HSEsol keeps HSE06's screening length, which HSE06's authors chose partly by its agreement with 13 solids' measured band gaps, and this crystal may have been among them."]}, "notes": ["Its formula, as written here, counts as 2 formula units."], "structure": {"cell": {"a": 7.863, "b": 7.542, "c": 7.49, "beta": 121.21}, "sites": [["H", "4e", 0.0652, 0.198, 0.0645], ["H", "4e", 0.1972, 0.5653, 0.699], ["H", "4e", 0.3452, 0.6214, 0.3415], ["H", "4e", 0.3773, 0.1566, 0.8808], ["B", "4e", 0.0837, 0.5778, 0.0833], ["B", "4e", 0.4214, 0.0836, 0.4238], ["O", "4e", 0.0566, 0.7437, 0.558], ["O", "4e", 0.2411, 0.0568, 0.2471], ["O", "4e", 0.2579, 0.5237, 0.2528], ["O", "4e", 0.4748, 0.2445, 0.9786]], "relaxed_in": "HSEsol", "starting_structure": "a measured one from the Crystallography Open Database", "before_relaxation": {"space_group": "P2_1/c", "cell": {"a": 7.409, "b": 7.666, "c": 7.042, "beta": 116.04}, "sites": [["H", "4e", 0.048, 0.211, 0.042], ["H", "4e", 0.208, 0.546, 0.708], ["H", "4e", 0.328, 0.605, 0.334], ["H", "4e", 0.392, 0.176, 0.901], ["B", "4e", 0.08, 0.5763, 0.0839], ["B", "4e", 0.4235, 0.0816, 0.4243], ["O", "4e", 0.0537, 0.7468, 0.5591], ["O", "4e", 0.2462, 0.0551, 0.2479], ["O", "4e", 0.2498, 0.5226, 0.2543], ["O", "4e", 0.4758, 0.2485, 0.9797]]}}, "values": {"volume_Å3_per_atom": 9.5, "density_g_per_cm3": 1.57, "formation_energy_eV_per_atom": -1.461, "band_gap_eV": 6.19, "least_direct_gap_eV": 6.19, "magnetic_order": "none"}, "measured": ["Measured at an unlisted temperature: a = 7.409 Å, b = 7.666 Å, c = 7.042 Å and β = 116.04° (Baber et al., New Journal of Chemistry, 2003; COD 7050579). The relaxed volume is 5.7% larger. In the measured cell, the relaxed fractional coordinates put every atom but H within 0.07 Å of its measured place, and every H within 0.21 Å. A measured place of H is often rough, above all where it was found with X-rays, which hardly see H and put it too near the atom that it is bonded to."], "notes_on_the_results": {"notes": ["Relaxed H₄B₂O₄ (its formula unit is taken as H₂BO₂): space group P2_1/c, 40 atoms in the primitive cell, 9.50 Å³ per atom, 1.57 g/cm³", "Neighbours: H1, H2, H3 and H4 have 1 O at 0.98 to 0.99 Å, and face 1 O at 1.64 to 1.72 Å (O–H···O 162 to 166°). B1 and B2 have 2 O at 1.36 Å (116° apart) and 1 B at 1.72 Å. O1, O2, O3 and O4 have 1 H at 0.98 to 0.99 Å and 1 B at 1.36 Å.", "The strongest bonds, judged by their lengths, form separate H₄B₂O₄ groups, and the shortest contact between those is H–O at 1.64 Å. Between atoms other than H it is O–O at 2.62 Å.", "DFT ends in this structure both from the starting structure and from a learned potential's guess. Those two relaxations were in r²SCAN, from whose result HSEsol went on.", "Formation energy: −1.461 eV per atom, from H₂ molecules, α-rhombohedral B (space group R-3m) and O₂ molecules.", "Magnetism: no moments.", "r²SCAN had relaxed the crystal to 8.96 Å³ per atom.", "Band gap (HSEsol): 6.19 eV, direct, at Γ. On this structure r²SCAN's gap is 5.15 eV, and direct."]}, "run_times": {"this_calculation": ["The learned potential PET-MAD, first guess at the structure, which DFT may not use (40 atoms): 18 s on 4 vCPUs (AMD EPYC).", "r²SCAN single point, 3 runs (40 atoms): from 6 s (36 k-points, spin-polarised) to 14 s (5×5×5 k-mesh) on 16 vCPUs, summing to 26 s.", "r²SCAN single point (40 atoms, 12 k-points): 6 s on 4 vCPUs (AMD EPYC).", "r²SCAN relaxation, 4 runs (40 atoms): from 5 s (16 k-points, 7 steps) to 10 s (36 k-points, 11 steps) on 16 vCPUs (AMD EPYC), summing to 27 s.", "HSEsol relaxation, 2 runs (40 atoms): 65 s (12 k-points, 2 steps) and 4.4 min (8 k-points, 14 steps) on 16 vCPUs (AMD EPYC).", "r²SCAN single point with band energies, 2 runs (40 atoms, 3×3×3 k-mesh): 8 s (bands at 77 k-points) and 8 s (bands at 16 k-points) on 16 vCPUs (AMD EPYC).", "HSEsol single point with band energies (40 atoms, 20 k-points, bands at 2 k-points): 73 s on 16 vCPUs (AMD EPYC).", "Together these used 2.1 vCPU-hours."]}}